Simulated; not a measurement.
{"material": "amorphous SiO₂/largely crystalline HfO₂ with an oxide layer of 75% Po and 25% In", "family": "dipole layers between amorphous silica and largely crystalline hafnia", "design": {"dopant": "Po", "codopant": "In", "share": 25}, "added_cations_1e14_per_cm2": {"In": 1.81, "Po": 5.44}, "method": "Learned potentials made this structure. NEP89 quenched the two films, and PET-MAD relaxed them, and then, with every mass set to 25 u, melted the middle of the stack at 5000 K, held it at 3200 K for 4.5 ps, cooled it to 1400 K in 9 ps and then to 100 K, and relaxed it. r²SCAN at 500 eV (PAW, Γ point, dipole correction) then relaxed it for up to 12 steps, towards 0.12 eV/Å. Atoms tagged 0 stayed where the potentials put them, and those tagged 2 moved as one body. The undoped stacks' and crystalline oxides' values were calculated beforehand in the DFT code, with the same PAW files. A threshold shift is the vacuum step of a blank, which is the same stack with a layer of HfO₂, less this stack's.", "check_against_measurements": "This method missed its check: for six elements, differences between mean shifts were 0.32 V off, where 0.25 was allowed and predicting no change gives 0.44. That supports a large change's direction, and not its size. The other quantities are unchecked. No measured shift was compared for In. No measured shift was compared for Po.", "limits": "There is no silicon channel, gate metal or fixed charge, and the layer was put at the interface by hand. The potentials have no explicit long-range electrostatics. PET-MAD's energies favour large dipoles more than r²SCAN's do, so it probably exaggerates differences between layers. The slab's free faces can set its gap. The melt's height is fixed by an assumed volume for each oxide, which the added thickness mostly repeats.", "note": "This is one small glass. Its step scatters from glass to glass by 0.6 to 1.2 V, depending on the layer, so only the mean of many is a prediction. A state's shares are as the DFT code divides it among the atoms, and another division would give other shares.", "zero_of_the_shifts": "The blank only adds HfO₂ to HfO₂, which should shift nothing, yet its vacuum step lies 0.26 ± 0.05 V from that of the stack with no layer, for an unknown cause. So the zero of these shifts is unsure by about that much, and those from the blank were mostly more negative than the measured ones.", "threshold_shift_of_all_cells_V": {"mean": -0.716, "standard_error": 0.068, "cells": 125, "mean_from_the_stack_with_no_layer": -0.455}, "r2SCAN": {"vacuum_step_hafnia_less_silica_eV": -0.211, "slab_gap_eV": 2.234, "highest_filled_state_shares": {"O": 0.95, "Si": 0.0, "Hf": 0.05, "In": 0.0, "Po": 0.0}, "lowest_empty_state_shares": {"O": 0.47, "Si": 0.03, "Hf": 0.01, "In": 0.0, "Po": 0.49}, "threshold_shift_V": -1.377, "largest_force_left_eV_per_angstrom": 1.375, "dopants": {"In": {"effective_coordination_number": 4.88, "oxygen_bond_angstrom": 2.117, "share_of_its_oxygens_on_Si": 0.6, "share_of_its_oxygens_on_Hf": 0.3}, "Po": {"effective_coordination_number": 3.83, "oxygen_bond_angstrom": 2.092, "share_of_its_oxygens_on_Si": 0.43, "share_of_its_oxygens_on_Hf": 0.61}}, "Si_O_Si_bridges": 39, "oxygens_on_one_Si": 19, "O_O_bonds": 0}, "structure_from_the_learned_potentials": {"cell_angstrom": [10.5, 10.5, 30.0], "elements": "O Si O O Si O O O O O O O Si Si O O Si Si O O Si O O O O O O Si Si O Si Si O Si Si Si O Si O O O Si Si O O O O O Si Si O O Si Si O O O O O O Si O O O O Si O O O O Si O O O O Hf O O Hf O O O O O O O Hf O O O O O O Hf O O O O Hf O O O Hf Hf O O Hf Hf O O O O O O O O Hf O Hf O Hf Hf O Hf O Hf O Hf O Hf Hf O Hf O O Hf O Hf Hf O O Hf O Hf In O O O O O O O O Po O In O Po Po O O O O Po O Po Po", "tags": "11101010001001110000010010011111101100010101111100010010000101001011001012222211221111222121212211221211112221111112122212222121211121212221121111111111111111111111111", "positions_angstrom": [[4.578, 5.464, 10.664], [4.836, 5.95, 12.22], [6.246, 3.005, 14.065], [10.174, 3.996, 5.495], [1.088, 2.107, 12.481], [6.128, 1.006, 5.973], [5.9, 1.405, 10.649], [4.032, 7.667, 8.596], [0.287, 7.834, 7.811], [8.171, 8.088, 8.161], [4.236, 10.17, 13.088], [9.475, 1.37, 5.886], [5.433, 10.312, 6.867], [3.557, 4.498, 9.819], [9.85, 8.533, 10.155], [1.925, 7.866, 10.468], [9.619, 8.668, 8.561], [2.504, 10.096, 7.129], [2.319, 4.42, 5.873], [2.261, 8.677, 6.327], [0.765, 8.012, 6.266], [6.979, 7.109, 10.204], [1.303, 0.606, 6.756], [10.314, 9.224, 5.656], [0.385, 8.65, 12.783], [5.412, 8.695, 6.55], [7.575, 3.194, 5.797], [7.741, 2.378, 14.35], [4.675, 8.915, 12.104], [10.361, 1.565, 11.527], [7.185, 7.444, 11.77], [0.418, 8.321, 14.395], [10.179, 4.091, 10.11], [4.936, 7.294, 7.292], [4.187, 1.488, 17.203], [0.781, 4.828, 11.105], [6.409, 2.52, 8.099], [6.594, 1.3, 9.16], [6.242, 6.45, 7.739], [3.872, 2.992, 10.323], [8.523, 5.543, 8.719], [10.246, 7.791, 11.55], [10.264, 0.127, 6.54], [8.146, 1.229, 9.732], [2.701, 6.441, 16.315], [4.362, 4.848, 13.3], [8.703, 7.586, 12.189], [6.306, 8.77, 12.158], [9.132, 2.937, 6.203], [0.816, 5.0, 6.127], [6.099, 10.469, 8.35], [4.137, 7.413, 12.561], [6.217, 2.586, 6.474], [9.75, 4.507, 8.593], [2.098, 4.984, 10.256], [9.269, 3.171, 7.808], [0.504, 5.069, 7.725], [4.152, 6.164, 6.416], [0.719, 6.55, 5.563], [6.443, 6.153, 12.464], [3.755, 4.588, 6.646], [6.75, 9.172, 16.235], [2.544, 9.824, 8.721], [3.454, 4.271, 8.21], [0.186, 6.201, 11.612], [7.463, 6.754, 8.732], [8.887, 3.516, 14.365], [7.951, 1.387, 13.006], [3.888, 0.28, 6.726], [4.923, 3.544, 6.148], [3.06, 8.562, 9.638], [9.679, 10.195, 8.003], [0.831, 4.416, 16.059], [2.708, 2.342, 22.485], [10.482, 2.333, 22.68], [4.112, 7.583, 22.975], [2.74, 0.584, 24.436], [7.992, 0.585, 24.436], [1.354, 7.95, 19.113], [3.469, 4.192, 20.875], [10.476, 5.83, 22.684], [7.986, 4.084, 24.451], [7.006, 5.324, 19.573], [3.632, 0.878, 15.848], [4.997, 0.223, 17.95], [4.945, 5.061, 17.927], [9.359, 4.08, 22.975], [2.736, 4.082, 24.446], [0.301, 0.578, 24.495], [9.953, 8.447, 18.602], [2.699, 5.827, 22.488], [8.345, 10.117, 18.092], [7.949, 5.828, 22.49], [8.902, 6.171, 19.189], [7.958, 2.344, 22.49], [10.482, 9.328, 22.676], [0.412, 6.018, 19.122], [2.962, 6.353, 19.154], [1.449, 2.332, 24.067], [7.988, 7.581, 24.441], [1.384, 3.722, 19.632], [5.547, 7.588, 24.505], [5.506, 6.631, 19.258], [5.433, 4.476, 15.177], [2.443, 1.421, 11.851], [7.797, 1.404, 15.633], [4.112, 4.084, 22.975], [6.7, 2.336, 24.072], [5.228, 9.332, 22.683], [4.105, 0.716, 20.818], [8.919, 0.697, 20.761], [0.296, 6.696, 14.62], [9.077, 7.528, 20.844], [3.553, 4.014, 15.707], [7.061, 4.419, 16.325], [0.297, 7.581, 24.5], [6.933, 0.663, 17.205], [5.552, 0.584, 24.498], [9.364, 7.579, 22.972], [5.545, 4.084, 24.504], [8.346, 9.25, 20.078], [4.118, 0.586, 22.971], [2.736, 7.581, 24.442], [6.696, 5.833, 24.075], [5.233, 2.337, 22.682], [6.883, 1.627, 20.673], [5.225, 5.836, 22.689], [4.436, 9.589, 19.684], [2.706, 9.331, 22.487], [1.794, 5.516, 20.657], [6.733, 3.766, 18.278], [5.715, 2.96, 19.928], [1.448, 9.328, 24.067], [8.881, 4.178, 18.201], [7.958, 9.331, 22.488], [2.883, 2.318, 20.31], [0.294, 4.08, 24.501], [9.369, 0.58, 22.97], [6.698, 9.333, 24.069], [9.449, 3.968, 20.82], [1.099, 1.626, 13.999], [1.444, 5.828, 24.072], [5.536, 2.412, 16.944], [8.663, 8.474, 16.909], [9.211, 4.645, 16.125], [6.49, 10.212, 20.194], [4.712, 7.796, 20.658], [7.304, 7.748, 18.946], [1.16, 1.328, 20.356], [7.584, 1.925, 18.723], [5.62, 6.547, 15.364], [1.861, 8.869, 14.901], [1.035, 3.77, 12.344], [1.908, 5.385, 14.653], [8.839, 6.523, 17.095], [2.512, 0.178, 14.315], [2.643, 9.43, 18.945], [4.437, 1.996, 11.978], [8.541, 2.412, 11.366], [4.835, 8.018, 17.952], [1.462, 7.526, 20.936], [9.728, 8.921, 15.329], [4.195, 9.272, 10.624], [2.875, 4.754, 17.64], [3.213, 2.226, 18.246], [10.141, 2.51, 19.568], [4.864, 8.27, 15.953]]}, "structure_after_r2SCAN": {"cell_angstrom": [10.5, 10.5, 30.0], "elements": "O Si O O Si O O O O O O O Si Si O O Si Si O O Si O O O O O O Si Si O Si Si O Si Si Si O Si O O O Si Si O O O O O Si Si O O Si Si O O O O O O Si O O O O Si O O O O Si O O O O Hf O O Hf O O O O O O O Hf O O O O O O Hf O O O O Hf O O O Hf Hf O O Hf Hf O O O O O O O O Hf O Hf O Hf Hf O Hf O Hf O Hf O Hf Hf O Hf O O Hf O Hf Hf O O Hf O Hf In O O O O O O O O Po O In O Po Po O O O O Po O Po Po", "tags": "11101010001001110000010010011111101100010101111100010010000101001011001012222211221111222121212211221211112221111112122212222121211121212221121111111111111111111111111", "positions_angstrom": [[4.907, 5.072, 10.346], [5.098, 5.513, 11.911], [6.119, 2.56, 13.836], [10.174, 3.996, 5.495], [1.003, 1.875, 12.532], [6.128, 1.006, 5.973], [5.949, 1.675, 10.61], [4.032, 7.667, 8.596], [0.287, 7.834, 7.811], [8.171, 8.088, 8.161], [4.057, 9.172, 13.45], [9.475, 1.37, 5.886], [5.433, 10.312, 6.867], [3.59, 4.291, 9.779], [9.863, 8.54, 10.133], [1.766, 7.892, 10.438], [9.619, 8.668, 8.561], [2.504, 10.096, 7.129], [2.319, 4.42, 5.873], [2.261, 8.677, 6.327], [0.765, 8.012, 6.266], [6.947, 7.088, 10.192], [1.303, 0.606, 6.756], [10.314, 9.224, 5.656], [0.52, 8.562, 12.702], [5.412, 8.695, 6.55], [7.575, 3.194, 5.797], [7.605, 1.864, 14.03], [4.656, 8.397, 12.168], [10.435, 1.437, 11.357], [7.349, 7.218, 11.766], [0.24, 8.079, 14.261], [10.264, 4.07, 10.074], [4.936, 7.294, 7.292], [4.141, 0.947, 16.802], [0.884, 4.693, 11.105], [6.409, 2.52, 8.099], [6.594, 1.3, 9.16], [6.242, 6.45, 7.739], [3.572, 2.77, 10.378], [8.523, 5.543, 8.719], [10.643, 7.733, 11.325], [10.264, 0.127, 6.54], [8.157, 1.142, 9.664], [2.296, 6.004, 16.35], [4.54, 4.223, 12.777], [8.879, 7.396, 12.055], [6.29, 8.368, 12.297], [9.132, 2.937, 6.203], [0.816, 5.0, 6.127], [6.099, 10.469, 8.35], [4.179, 6.799, 12.253], [6.217, 2.586, 6.474], [9.75, 4.507, 8.593], [2.264, 4.979, 10.369], [9.269, 3.171, 7.808], [0.504, 5.069, 7.725], [4.152, 6.164, 6.416], [0.719, 6.55, 5.563], [6.653, 5.772, 12.304], [3.755, 4.588, 6.646], [6.6, 8.641, 15.81], [2.544, 9.824, 8.721], [3.454, 4.271, 8.21], [0.387, 6.101, 11.615], [7.463, 6.754, 8.732], [8.746, 3.01, 13.94], [7.837, 0.971, 12.634], [3.888, 0.28, 6.726], [4.923, 3.544, 6.148], [3.018, 8.536, 9.641], [9.679, 10.195, 8.003], [0.708, 3.956, 15.499], [2.597, 1.63, 22.059], [10.372, 1.622, 22.254], [4.001, 6.872, 22.549], [2.63, -0.126, 24.01], [7.881, -0.126, 24.01], [1.326, 7.208, 18.437], [3.366, 3.473, 20.464], [10.365, 5.119, 22.258], [7.875, 3.373, 24.024], [6.92, 4.731, 19.123], [3.499, 0.593, 15.419], [4.874, -0.407, 17.45], [4.862, 4.386, 17.35], [9.248, 3.369, 22.549], [2.625, 3.371, 24.019], [0.191, -0.133, 24.068], [9.906, 7.777, 18.168], [2.589, 5.116, 22.062], [8.277, 9.497, 17.717], [7.839, 5.117, 22.064], [8.853, 5.526, 18.771], [7.848, 1.633, 22.063], [10.372, 8.617, 22.25], [0.38, 5.292, 18.592], [3.034, 5.527, 18.764], [1.339, 1.622, 23.641], [7.878, 6.87, 24.014], [1.294, 3.031, 19.168], [5.437, 6.877, 24.079], [5.334, 5.93, 18.818], [5.339, 4.112, 15.014], [2.511, 1.182, 12.265], [7.717, 0.917, 15.312], [4.001, 3.373, 22.548], [6.59, 1.625, 23.646], [5.118, 8.621, 22.257], [4.052, 0.062, 20.369], [8.806, 0.026, 20.339], [0.111, 6.438, 14.398], [8.999, 6.826, 20.404], [3.394, 3.695, 15.255], [7.007, 3.973, 15.993], [0.187, 6.87, 24.074], [6.872, 0.066, 16.851], [5.441, -0.127, 24.071], [9.253, 6.868, 22.546], [5.434, 3.373, 24.078], [8.257, 8.574, 19.676], [4.007, -0.125, 22.545], [2.626, 6.87, 24.016], [6.585, 5.122, 23.649], [5.122, 1.626, 22.256], [6.729, 0.948, 20.308], [5.115, 5.125, 22.263], [4.344, 8.877, 19.255], [2.596, 8.62, 22.061], [1.712, 4.854, 20.225], [6.706, 3.128, 17.924], [5.694, 2.373, 19.565], [1.338, 8.617, 23.641], [8.815, 3.499, 17.773], [7.848, 8.62, 22.062], [2.739, 1.618, 19.936], [0.184, 3.369, 24.075], [9.258, -0.131, 22.544], [6.588, 8.622, 23.643], [9.351, 3.245, 20.384], [0.707, 1.223, 13.964], [1.334, 5.117, 23.645], [5.514, 1.84, 16.6], [8.484, 7.836, 16.581], [9.127, 4.07, 15.724], [6.385, 9.537, 19.702], [4.627, 7.105, 20.24], [7.282, 7.112, 18.458], [1.028, 0.636, 19.937], [7.515, 1.284, 18.37], [5.17, 6.156, 14.926], [1.622, 8.538, 14.982], [1.08, 3.565, 12.314], [1.738, 5.32, 14.507], [8.824, 5.901, 16.681], [2.253, -0.226, 14.039], [2.587, 8.744, 18.438], [4.472, 2.093, 12.04], [8.562, 2.241, 11.284], [4.822, 7.418, 17.608], [1.464, 6.835, 20.294], [9.436, 8.611, 15.035], [4.115, 9.037, 10.772], [2.71, 4.016, 17.28], [3.214, 1.687, 17.89], [10.015, 1.796, 19.159], [4.681, 7.973, 15.64]]}, "run_times": ["melt and quench of 2 cells with the learned potential PET-MAD, 64 runs (167 atoms): 2,156 to 4,934 s each on 4 vCPUs (AMD EPYC, Intel Xeon).", "r²SCAN relaxation, 125 runs (167 atoms): 555 to 2,486 s each on 16 vCPUs (AMD EPYC, Intel Xeon).", "HSE06 single point, 4 runs (167 atoms): 668 to 1,699 s each on 16 vCPUs (AMD EPYC, Intel Xeon)."]}